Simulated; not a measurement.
{"material": "monolayer WSSe (S side down) on Ru(10-10)", "family": "contacts to monolayer semiconductors", "design": {"channel": "S-down-WSSe", "contact": "Ru", "face": "(10-10)"}, "system": "monolayer WSSe (S side down) on Ru(10-10)", "channel": "WSSe (S side down)", "contact": "Ru", "contact_structure": "hcp", "contact_face": "(10-10)", "method": "One unstrained sheet on a slab of the contact, relaxed in r²SCAN+rVV10 by our DFT code, with 0.1 eV of Gaussian smearing, from a structure that the learned potential PET-MAD had chosen and relaxed. The free sheet's HSE06 band edges, with spin–orbit shifts from r²SCAN in VASP, are placed by the electrostatic potential at the sheet's innermost atoms. The values are the cells' weighted mean.", "check_against_measurements": {"summary": "Against published spectra of 18 monolayers on clean conductors (such as those of Bruix et al.), hole barriers were 0.20 eV off (root mean square, and 0.64 at worst), and the change from one channel to another 0.13 eV off, while three monolayer transistors' electron barriers (Xing et al. and Liu et al.) were 0.16 to 0.63 eV under the calculated ones. The change from one contact to another is much less sure: in those spectra it was 0.23 eV off, no better than predicting no change (0.20), and in devices, mostly of thicker flakes that were calculated as one sheet, it was 0.34 eV off against 0.42, a gain that rests on one laboratory's series, with only 5 of 14 large calculated changes measured at half their size or more. One more measured contact gave no result, as its relaxation didn't settle. A later comparison, with one spectrum each of MoSSe, WSSe, PtTe₂, phosphorene, arsenene and PbI₂ (such as that of Sakano et al.), was worse: their hole barriers were 0.38 eV off (0.73 for phosphorene), and a change of channel 0.41 eV, against 0.73 for predicting none. Beyond those, only the dichalcogenides of Mo and W, PtSe₂, InSe and GaSe were compared. The other properties, the metallic compounds and most of the other contacts weren't.", "properties": {"electron barrier": {"bar": "missed, with an error of 0.23 eV in a change of contact in spectra, against 0.20 for predicting no change, though it met the bar in devices and, over all the spectra, for a change of channel", "least_change_taken_as_resolved": "0.45 eV"}, "hole barrier": {"bar": "missed, with an error of 0.23 eV in a change of contact in spectra, against 0.20 for predicting no change, though it met the bar in devices and, over all the spectra, for a change of channel", "least_change_taken_as_resolved": "0.45 eV"}}, "failed": {"a barrier's change between two contacts, against spectra": "an error in a change of 0.23 eV, against a bar of 0.40 and 0.20 for predicting no change, though it beat that against devices"}}, "limits": "This is an ideal, clean and static contact to an undoped sheet, unlike a metal that is evaporated straight onto one. The free sheet's edges are moved rigidly, which leaves out the contact's screening of the gap and the mixing of their states. Barriers read from transistors can be far lower. Only pure Fe, Co and Ni have spin, and no charge density wave is looked for, though a contact's free top layer can relax into one. The sheet can shift one thin slab's work function by up to about 0.3 eV.", "notes": ["its edges are moved with the potential at its middle, so once carriers enter a band that lies on one side, the barriers can be off by about 0.3 eV"], "caution": "Some of these results are doubtful; see the notes after them.", "definitions": "The electron barrier is the sheet's conduction edge less the Fermi level, and the hole barrier the Fermi level less its valence edge. The spacing is between the two facing planes of atoms. The work of separation parts the two without letting either relax.", "free_sheet": {"structure": "Janus 2H", "lattice_A": [3.233, 3.233], "ionisation_energy_eV": 5.964, "electron_affinity_eV": 4.034}, "values": {"electron_barrier_eV": 0.684, "hole_barrier_eV": 1.246, "work_function_of_slab_underside_eV": 4.844, "vacuum_level_change_on_adding_sheet_eV": -0.86, "rigid_work_of_separation_J_per_m2": 1.484, "spacing_between_outer_planes_A": 2.153}, "cells": [{"contact_thickness": "8 planes", "contact_strains": [0.0247, -0.037], "area_A2": 90.52, "weight": 0.5, "values": {"electron_barrier_eV": 0.68, "hole_barrier_eV": 1.25, "work_function_of_slab_underside_eV": 4.829, "vacuum_level_change_on_adding_sheet_eV": -0.847, "rigid_work_of_separation_J_per_m2": 1.491, "spacing_between_outer_planes_A": 2.163}, "largest_force_eV_per_A": 0.014, "structure_from_learned_potential": {"cell_A": [[-1.616, 8.4, 0.0], [-9.699, -5.6, 0.0], [0.0, 0.0, 27.221]], "symbols": ["W", "S", "Se", "W", "S", "Se", "W", "S", "Se", "W", "S", "Se", "W", "S", "Se", "W", "S", "Se", "W", "S", "Se", "W", "S", "Se", "W", "S", "Se", "W", "S", "Se", "Ru", "Ru", "Ru", "Ru", "Ru", "Ru", "Ru", "Ru", "Ru", "Ru", "Ru", "Ru", "Ru", "Ru", "Ru", "Ru", "Ru", "Ru", "Ru", "Ru", "Ru", "Ru", "Ru", "Ru", "Ru", "Ru", "Ru", "Ru", "Ru", "Ru", "Ru", "Ru", "Ru", "Ru", "Ru", "Ru", "Ru", "Ru", "Ru", "Ru", "Ru", "Ru", "Ru", "Ru", "Ru", "Ru", "Ru", "Ru", "Ru", "Ru", "Ru", "Ru", "Ru", "Ru", "Ru", "Ru", "Ru", "Ru", "Ru", "Ru", "Ru", "Ru", "Ru", "Ru"], "positions_A": [[-18.677, -1.3, 18.396], [-18.694, 0.618, 16.903], [-18.651, 0.527, 20.148], [-20.28, 1.501, 18.499], [-20.286, 3.343, 16.939], [-20.253, 3.373, 20.179], [-15.425, -1.314, 18.439], [-15.404, 0.555, 16.932], [-15.439, 0.528, 20.169], [-17.041, 1.476, 18.456], [-17.008, 3.315, 16.893], [-17.042, 3.35, 20.142], [-18.652, 4.268, 18.424], [-18.658, 6.116, 16.844], [-18.678, 6.149, 20.099], [-13.808, 1.468, 18.495], [-13.817, 3.314, 16.931], [-13.818, 3.365, 20.16], [-15.426, 4.284, 18.44], [-15.375, 6.177, 16.924], [-15.45, 6.142, 20.163], [-10.585, 1.474, 18.485], [-10.638, 3.309, 16.905], [-10.57, 3.377, 20.13], [-12.212, 4.303, 18.45], [-12.197, 6.212, 16.946], [-12.188, 6.146, 20.196], [-13.801, 7.104, 18.517], [-13.81, 8.943, 16.973], [-13.807, 8.965, 20.222], [-0.81, 4.128, 14.671], [0.033, 0.023, 14.637], [-3.468, 3.823, 14.647], [-2.619, -0.273, 14.681], [-6.09, 3.499, 14.621], [-5.266, -0.629, 14.722], [-8.675, 3.158, 14.609], [-7.86, -1.114, 14.704], [-8.778, -3.326, 13.873], [-9.598, 0.842, 13.926], [-1.714, 1.924, 13.871], [-2.522, 6.122, 13.943], [-4.351, 1.578, 13.87], [-5.145, 5.805, 13.924], [-6.987, 1.2, 13.885], [-6.14, -2.948, 13.888], [-9.194, -1.225, 12.393], [-10.002, 2.975, 12.393], [-2.122, 4.025, 12.393], [-1.313, -0.175, 12.393], [-4.748, 3.675, 12.393], [-3.94, -0.525, 12.393], [-7.375, 3.325, 12.393], [-6.567, -0.875, 12.393], [-7.476, -3.15, 11.602], [-8.284, 1.05, 11.602], [-10.103, -3.5, 11.602], [-10.911, 0.7, 11.602], [-3.031, 1.75, 11.602], [-3.839, 5.95, 11.602], [-5.658, 1.4, 11.602], [-4.85, -2.8, 11.602], [-7.88, -1.05, 10.004], [-8.689, 3.15, 10.004], [-10.507, -1.4, 10.004], [-11.316, 2.8, 10.004], [-3.435, 3.85, 10.004], [-2.627, -0.35, 10.004], [-6.062, 3.5, 10.004], [-5.254, -0.7, 10.004], [-6.163, -2.975, 9.214], [-6.971, 1.225, 9.214], [-8.79, -3.325, 9.214], [-9.598, 0.875, 9.214], [-1.718, 1.925, 9.214], [-2.526, 6.125, 9.214], [-4.344, 1.575, 9.214], [-5.153, 5.775, 9.214], [-6.567, -0.875, 7.694], [-7.375, 3.325, 7.694], [-9.194, -1.225, 7.694], [-10.002, 2.975, 7.694], [-2.122, 4.025, 7.694], [-1.313, -0.175, 7.694], [-4.748, 3.675, 7.694], [-3.94, -0.525, 7.694], [-4.85, -2.8, 7.0], [-5.658, 1.4, 7.0], [-7.476, -3.15, 7.0], [-8.284, 1.05, 7.0], [-10.103, -3.5, 7.0], [-10.911, 0.7, 7.0], [-3.031, 1.75, 7.0], [-3.839, 5.95, 7.0]]}, "structure_after_dft": {"cell_A": [[-1.616, 8.4, 0.0], [-9.699, -5.6, 0.0], [0.0, 0.0, 27.221]], "symbols": ["W", "S", "Se", "W", "S", "Se", "W", "S", "Se", "W", "S", "Se", "W", "S", "Se", "W", "S", "Se", "W", "S", "Se", "W", "S", "Se", "W", "S", "Se", "W", "S", "Se", "Ru", "Ru", "Ru", "Ru", "Ru", "Ru", "Ru", "Ru", "Ru", "Ru", "Ru", "Ru", "Ru", "Ru", "Ru", "Ru", "Ru", "Ru", "Ru", "Ru", "Ru", "Ru", "Ru", "Ru", "Ru", "Ru", "Ru", "Ru", "Ru", "Ru", "Ru", "Ru", "Ru", "Ru", "Ru", "Ru", "Ru", "Ru", "Ru", "Ru", "Ru", "Ru", "Ru", "Ru", "Ru", "Ru", "Ru", "Ru", "Ru", "Ru", "Ru", "Ru", "Ru", "Ru", "Ru", "Ru", "Ru", "Ru", "Ru", "Ru", "Ru", "Ru", "Ru", "Ru"], "positions_A": [[-18.701, -1.321, 18.32], [-18.711, 0.61, 16.854], [-18.661, 0.497, 20.086], [-20.3, 1.497, 18.46], [-20.306, 3.3, 16.833], [-20.27, 3.357, 20.137], [-15.438, -1.308, 18.353], [-15.399, 0.55, 16.812], [-15.45, 0.497, 20.114], [-17.036, 1.439, 18.4], [-17.011, 3.302, 16.851], [-17.065, 3.324, 20.074], [-18.692, 4.227, 18.358], [-18.685, 6.072, 16.749], [-18.692, 6.13, 20.006], [-13.824, 1.429, 18.439], [-13.823, 3.282, 16.898], [-13.833, 3.332, 20.108], [-15.433, 4.267, 18.396], [-15.37, 6.165, 16.861], [-15.482, 6.134, 20.095], [-10.593, 1.433, 18.427], [-10.67, 3.277, 16.847], [-10.576, 3.347, 20.067], [-12.222, 4.281, 18.409], [-12.216, 6.211, 16.909], [-12.207, 6.128, 20.15], [-13.817, 7.102, 18.472], [-13.817, 8.917, 16.881], [-13.818, 8.954, 20.173], [-0.818, 4.105, 14.693], [0.036, 0.057, 14.653], [-3.478, 3.792, 14.661], [-2.611, -0.232, 14.697], [-6.104, 3.504, 14.63], [-5.259, -0.629, 14.778], [-8.662, 3.171, 14.631], [-7.858, -1.132, 14.747], [-8.781, -3.311, 13.895], [-9.602, 0.855, 13.99], [-1.722, 1.928, 13.885], [-2.519, 6.124, 14.065], [-4.366, 1.556, 13.896], [-5.138, 5.816, 14.002], [-6.987, 1.184, 13.915], [-6.141, -2.934, 13.911], [-9.194, -1.225, 12.414], [-10.002, 2.975, 12.414], [-2.122, 4.025, 12.414], [-1.313, -0.175, 12.414], [-4.748, 3.675, 12.414], [-3.94, -0.525, 12.414], [-7.375, 3.325, 12.414], [-6.567, -0.875, 12.414], [-7.476, -3.15, 11.646], [-8.284, 1.05, 11.646], [-10.103, -3.5, 11.646], [-10.911, 0.7, 11.646], [-3.031, 1.75, 11.646], [-3.839, 5.95, 11.646], [-5.658, 1.4, 11.646], [-4.85, -2.8, 11.646], [-7.88, -1.05, 10.036], [-8.689, 3.15, 10.036], [-10.507, -1.4, 10.036], [-11.316, 2.8, 10.036], [-3.435, 3.85, 10.036], [-2.627, -0.35, 10.036], [-6.062, 3.5, 10.036], [-5.254, -0.7, 10.036], [-6.163, -2.975, 9.241], [-6.971, 1.225, 9.241], [-8.79, -3.325, 9.241], [-9.598, 0.875, 9.241], [-1.718, 1.925, 9.241], [-2.526, 6.125, 9.241], [-4.344, 1.575, 9.241], [-5.153, 5.775, 9.241], [-6.567, -0.875, 7.72], [-7.375, 3.325, 7.72], [-9.194, -1.225, 7.72], [-10.002, 2.975, 7.72], [-2.122, 4.025, 7.72], [-1.313, -0.175, 7.72], [-4.748, 3.675, 7.72], [-3.94, -0.525, 7.72], [-4.85, -2.8, 7.017], [-5.658, 1.4, 7.017], [-7.476, -3.15, 7.017], [-8.284, 1.05, 7.017], [-10.103, -3.5, 7.017], [-10.911, 0.7, 7.017], [-3.031, 1.75, 7.017], [-3.839, 5.95, 7.017]]}}, {"contact_thickness": "10 planes", "contact_strains": [0.0247, -0.037], "area_A2": 90.52, "weight": 0.5, "values": {"electron_barrier_eV": 0.688, "hole_barrier_eV": 1.242, "work_function_of_slab_underside_eV": 4.86, "vacuum_level_change_on_adding_sheet_eV": -0.873, "rigid_work_of_separation_J_per_m2": 1.478, "spacing_between_outer_planes_A": 2.142}, "largest_force_eV_per_A": 0.019, "structure_from_learned_potential": {"cell_A": [[-1.616, 8.4, 0.0], [-9.699, -5.6, 0.0], [0.0, 0.0, 29.58]], "symbols": ["W", "S", "Se", "W", "S", "Se", "W", "S", "Se", "W", "S", "Se", "W", "S", "Se", "W", "S", "Se", "W", "S", "Se", "W", "S", "Se", "W", "S", "Se", "W", "S", "Se", "Ru", "Ru", "Ru", "Ru", "Ru", "Ru", "Ru", "Ru", "Ru", "Ru", "Ru", "Ru", "Ru", "Ru", "Ru", "Ru", "Ru", "Ru", "Ru", "Ru", "Ru", "Ru", "Ru", "Ru", "Ru", "Ru", "Ru", "Ru", "Ru", "Ru", "Ru", "Ru", "Ru", "Ru", "Ru", "Ru", "Ru", "Ru", "Ru", "Ru", "Ru", "Ru", "Ru", "Ru", "Ru", "Ru", "Ru", "Ru", "Ru", "Ru", "Ru", "Ru", "Ru", "Ru", "Ru", "Ru", "Ru", "Ru", "Ru", "Ru", "Ru", "Ru", "Ru", "Ru", "Ru", "Ru", "Ru", "Ru", "Ru", "Ru", "Ru", "Ru", "Ru", "Ru", "Ru", "Ru", "Ru", "Ru", "Ru", "Ru"], "positions_A": [[-7.752, -2.029, 20.854], [-7.76, -0.183, 19.291], [-7.762, -0.133, 22.519], [-9.37, 0.786, 20.798], [-9.32, 2.679, 19.283], [-9.394, 2.645, 22.522], [-4.529, -2.023, 20.846], [-4.582, -0.187, 19.266], [-4.514, -0.12, 22.49], [-6.156, 0.806, 20.81], [-6.14, 2.714, 19.306], [-6.133, 2.649, 22.556], [-7.745, 3.606, 20.876], [-7.753, 5.445, 19.333], [-7.752, 5.467, 22.58], [-2.922, 0.802, 20.757], [-2.939, 2.721, 19.263], [-2.896, 2.63, 22.509], [-4.526, 3.604, 20.858], [-4.532, 5.446, 19.3], [-4.498, 5.476, 22.538], [0.33, 0.788, 20.798], [0.35, 2.658, 19.291], [0.316, 2.63, 22.528], [-1.287, 3.578, 20.816], [-1.253, 5.417, 19.253], [-1.287, 5.453, 22.502], [-2.897, 6.37, 20.784], [-2.904, 8.218, 19.204], [-2.923, 8.252, 22.458], [-0.82, 4.269, 17.078], [-0.029, 0.0, 16.979], [-3.414, 3.785, 17.059], [-2.613, -0.342, 16.966], [-6.064, 3.429, 17.028], [-5.22, -0.677, 16.995], [-8.723, 3.123, 17.004], [-7.873, -0.974, 17.038], [-8.782, -3.295, 16.279], [-9.604, 0.877, 16.225], [-1.695, 1.951, 16.243], [-2.541, 6.1, 16.24], [-4.333, 1.574, 16.227], [-5.152, 5.743, 16.282], [-6.967, 1.224, 16.226], [-6.159, -2.978, 16.299], [-9.194, -1.225, 14.752], [-10.002, 2.975, 14.752], [-2.122, 4.025, 14.752], [-1.313, -0.175, 14.752], [-4.748, 3.675, 14.752], [-3.94, -0.525, 14.752], [-7.375, 3.325, 14.752], [-6.567, -0.875, 14.752], [-7.476, -3.15, 13.953], [-8.284, 1.05, 13.953], [-10.103, -3.5, 13.953], [-10.911, 0.7, 13.953], [-3.031, 1.75, 13.953], [-3.839, 5.95, 13.953], [-5.658, 1.4, 13.953], [-4.85, -2.8, 13.953], [-7.88, -1.05, 12.374], [-8.689, 3.15, 12.374], [-10.507, -1.4, 12.374], [-11.316, 2.8, 12.374], [-3.435, 3.85, 12.374], [-2.627, -0.35, 12.374], [-6.062, 3.5, 12.374], [-5.254, -0.7, 12.374], [-6.163, -2.975, 11.588], [-6.971, 1.225, 11.588], [-8.79, -3.325, 11.588], [-9.598, 0.875, 11.588], [-1.718, 1.925, 11.588], [-2.526, 6.125, 11.588], [-4.344, 1.575, 11.588], [-5.153, 5.775, 11.588], [-6.567, -0.875, 10.01], [-7.375, 3.325, 10.01], [-9.194, -1.225, 10.01], [-10.002, 2.975, 10.01], [-2.122, 4.025, 10.01], [-1.313, -0.175, 10.01], [-4.748, 3.675, 10.01], [-3.94, -0.525, 10.01], [-4.85, -2.8, 9.213], [-5.658, 1.4, 9.213], [-7.476, -3.15, 9.213], [-8.284, 1.05, 9.213], [-10.103, -3.5, 9.213], [-10.911, 0.7, 9.213], [-3.031, 1.75, 9.213], [-3.839, 5.95, 9.213], [-5.254, -0.7, 7.692], [-6.062, 3.5, 7.692], [-7.88, -1.05, 7.692], [-8.689, 3.15, 7.692], [-10.507, -1.4, 7.692], [-11.316, 2.8, 7.692], [-3.435, 3.85, 7.692], [-2.627, -0.35, 7.692], [-5.153, 5.775, 7.0], [-4.344, 1.575, 7.0], [-6.163, -2.975, 7.0], [-6.971, 1.225, 7.0], [-8.79, -3.325, 7.0], [-9.598, 0.875, 7.0], [-1.718, 1.925, 7.0], [-2.526, 6.125, 7.0]]}, "structure_after_dft": {"cell_A": [[-1.616, 8.4, 0.0], [-9.699, -5.6, 0.0], [0.0, 0.0, 29.58]], "symbols": ["W", "S", "Se", "W", "S", "Se", "W", "S", "Se", "W", "S", "Se", "W", "S", "Se", "W", "S", "Se", "W", "S", "Se", "W", "S", "Se", "W", "S", "Se", "W", "S", "Se", "Ru", "Ru", "Ru", "Ru", "Ru", "Ru", "Ru", "Ru", "Ru", "Ru", "Ru", "Ru", "Ru", "Ru", "Ru", "Ru", "Ru", "Ru", "Ru", "Ru", "Ru", "Ru", "Ru", "Ru", "Ru", "Ru", "Ru", "Ru", "Ru", "Ru", "Ru", "Ru", "Ru", "Ru", "Ru", "Ru", "Ru", "Ru", "Ru", "Ru", "Ru", "Ru", "Ru", "Ru", "Ru", "Ru", "Ru", "Ru", "Ru", "Ru", "Ru", "Ru", "Ru", "Ru", "Ru", "Ru", "Ru", "Ru", "Ru", "Ru", "Ru", "Ru", "Ru", "Ru", "Ru", "Ru", "Ru", "Ru", "Ru", "Ru", "Ru", "Ru", "Ru", "Ru", "Ru", "Ru", "Ru", "Ru", "Ru", "Ru"], "positions_A": [[-7.752, -2.054, 20.781], [-7.752, -0.194, 19.246], [-7.766, -0.156, 22.457], [-9.367, 0.781, 20.746], [-9.307, 2.674, 19.206], [-9.419, 2.65, 22.441], [-4.526, -2.06, 20.772], [-4.6, -0.212, 19.192], [-4.506, -0.147, 22.413], [-6.153, 0.795, 20.761], [-6.15, 2.714, 19.255], [-6.138, 2.639, 22.501], [-7.748, 3.608, 20.82], [-7.747, 5.424, 19.23], [-7.752, 5.464, 22.518], [-2.93, 0.787, 20.666], [-2.942, 2.711, 19.197], [-2.891, 2.608, 22.43], [-4.532, 3.598, 20.803], [-4.532, 5.404, 19.18], [-4.502, 5.462, 22.478], [0.324, 0.803, 20.694], [0.365, 2.672, 19.156], [0.315, 2.614, 22.45], [-1.274, 3.56, 20.741], [-1.244, 5.422, 19.192], [-1.297, 5.436, 22.424], [-2.919, 6.338, 20.707], [-2.917, 8.178, 19.089], [-2.925, 8.24, 22.353], [-0.802, 4.242, 17.149], [-0.04, 0.005, 17.004], [-3.433, 3.803, 17.114], [-2.604, -0.325, 17.005], [-6.078, 3.417, 17.05], [-5.214, -0.655, 17.012], [-8.737, 3.118, 17.021], [-7.858, -0.955, 17.064], [-8.78, -3.284, 16.324], [-9.61, 0.856, 16.248], [-1.708, 1.962, 16.258], [-2.53, 6.088, 16.261], [-4.338, 1.591, 16.244], [-5.15, 5.756, 16.318], [-6.977, 1.225, 16.235], [-6.154, -2.972, 16.382], [-9.194, -1.225, 14.764], [-10.002, 2.975, 14.764], [-2.122, 4.025, 14.764], [-1.313, -0.175, 14.764], [-4.748, 3.675, 14.764], [-3.94, -0.525, 14.764], [-7.375, 3.325, 14.764], [-6.567, -0.875, 14.764], [-7.476, -3.15, 13.982], [-8.284, 1.05, 13.982], [-10.103, -3.5, 13.982], [-10.911, 0.7, 13.982], [-3.031, 1.75, 13.982], [-3.839, 5.95, 13.982], [-5.658, 1.4, 13.982], [-4.85, -2.8, 13.982], [-7.88, -1.05, 12.41], [-8.689, 3.15, 12.41], [-10.507, -1.4, 12.41], [-11.316, 2.8, 12.41], [-3.435, 3.85, 12.41], [-2.627, -0.35, 12.41], [-6.062, 3.5, 12.41], [-5.254, -0.7, 12.41], [-6.163, -2.975, 11.617], [-6.971, 1.225, 11.617], [-8.79, -3.325, 11.617], [-9.598, 0.875, 11.617], [-1.718, 1.925, 11.617], [-2.526, 6.125, 11.617], [-4.344, 1.575, 11.617], [-5.153, 5.775, 11.617], [-6.567, -0.875, 10.057], [-7.375, 3.325, 10.057], [-9.194, -1.225, 10.057], [-10.002, 2.975, 10.057], [-2.122, 4.025, 10.057], [-1.313, -0.175, 10.057], [-4.748, 3.675, 10.057], [-3.94, -0.525, 10.057], [-4.85, -2.8, 9.258], [-5.658, 1.4, 9.258], [-7.476, -3.15, 9.258], [-8.284, 1.05, 9.258], [-10.103, -3.5, 9.258], [-10.911, 0.7, 9.258], [-3.031, 1.75, 9.258], [-3.839, 5.95, 9.258], [-5.254, -0.7, 7.73], [-6.062, 3.5, 7.73], [-7.88, -1.05, 7.73], [-8.689, 3.15, 7.73], [-10.507, -1.4, 7.73], [-11.316, 2.8, 7.73], [-3.435, 3.85, 7.73], [-2.627, -0.35, 7.73], [-5.153, 5.775, 7.013], [-4.344, 1.575, 7.013], [-6.163, -2.975, 7.013], [-6.971, 1.225, 7.013], [-8.79, -3.325, 7.013], [-9.598, 0.875, 7.013], [-1.718, 1.925, 7.013], [-2.526, 6.125, 7.013]]}}], "notes_on_the_results": {"notes": ["the sheet is polar, so its ionisation energy and affinity are those of the side that faces the contact; on the free sheet's far side the vacuum level differs from that side's by −0.71 eV, in r²SCAN", "the sheet is chemically bound, by over 1 J/m², so mixed states may lie in its gap, and the barriers only say where the free sheet's edges would lie"]}, "run_times": ["starting structure from the learned potential PET-MAD, 2 runs (94 to 110 atoms): 77 to 81 s each on 16 vCPUs (AMD EPYC).", "r²SCAN+rVV10 relaxation in our DFT code (94 atoms): 487 s on 16 vCPUs (AMD EPYC).", "r²SCAN+rVV10 single point in our DFT code, 2 runs (94 to 110 atoms): 287 to 524 s each on 60 vCPUs (Intel Xeon).", "r²SCAN+rVV10 single points on the whole and its two parts in our DFT code (94 atoms): 344 s on 16 vCPUs (AMD EPYC).", "r²SCAN+rVV10 relaxation in our DFT code (110 atoms): 285 s on 60 vCPUs (AMD EPYC).", "r²SCAN+rVV10 single points on the whole and its two parts in our DFT code (110 atoms): 118 s on 60 vCPUs (AMD EPYC)."]}